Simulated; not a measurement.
{"formula": "LaY2Mg3Pt3", "space_group": "Amm2", "property": "relaxed structure and formation energy", "method": {"name": "r²SCAN", "program": "our DFT code", "known_error": "On alloys and other crystals with few anions or none in our tests, it missed measured formation enthalpies by 0.05 eV per atom and volumes by 1.5% on average. Its competing phases and elements may have used any of our builds. Put on one zero, their energies agreed within 0.13 meV per atom in nine of ten, but about one magnetic run in fifty ended in another state."}, "notes": ["A learned potential took the relaxation's first steps, and DFT finished it. No distortion of lower symmetry was looked for, except any that an order of spins or orbitals brings, so the crystal may be unstable against one.", "The values with spin–orbit coupling rest on a further run, with no atom moved. All the others leave it out. In our tests on six compounds, our DFT code and VASP differed by 0.01 eV per atom on average in the coupling's effect on the formation energy.", "The hull is built from a list of measured and predicted phases of these elements, in the same method. Most of those were relaxed by a learned potential and then loosely by DFT, which in a few left the potential's cell as it was.", "In our tests the cohesive energies of 22 transition metals missed by 0.4 eV per atom on average, and a compound carries its elements' errors in proportion.", "The states at the Fermi level are averaged over about 0.1 eV.", "A label such as Mg1 counts that element's sites, in the structure's order.", "Our list of phases has no other structure of this formula, so none was compared."], "structure": {"cell": {"a": 4.096, "b": 12.817, "c": 7.533}, "sites": [["La", "2a", 0, 0, 0], ["Y", "4d", 0, 0.2041, 0.3756], ["Mg", "2b", 0.5, 0, 0.3455], ["Mg", "4e", 0.5, 0.1232, 0.6985], ["Pt", "2a", 0, 0, 0.5741], ["Pt", "4e", 0.5, 0.1699, 0.0822]], "relaxed_in": "r²SCAN", "before_relaxation": {"source": "a calculated one from the Open Quantum Materials Database", "space_group": "Amm2", "cell": {"a": 4.102, "b": 12.829, "c": 7.515}, "sites": [["La", "2a", 0, 0, 0], ["Y", "4d", 0, 0.2042, 0.3784], ["Mg", "2b", 0.5, 0, 0.3453], ["Mg", "4e", 0.5, 0.1237, 0.7017], ["Pt", "2a", 0, 0, 0.577], ["Pt", "4e", 0.5, 0.169, 0.0834]]}}, "values": {"formation_energy_eV_per_atom": -0.986, "energy_above_hull_meV_per_atom": 11, "cohesive_energy_eV_per_atom": 4.8, "band_gap_eV": 0.0, "states_at_fermi_level_per_eV_per_atom": 0.7, "unenhanced_sommerfeld_coefficient_mJ_per_K2_per_mol_of_atoms": 1.66, "density_g_per_cm3": 8.19, "volume_Å3_per_atom": 21.97, "magnetic_order": "none", "formation_energy_with_spin_orbit_eV_per_atom": -0.969, "band_gap_with_spin_orbit_eV": 0.0, "states_at_fermi_level_with_spin_orbit_per_eV_per_atom": 0.69, "dimensions_of_bonding": 3, "is_polar": true, "nearest_neighbours_Å": {"Mg–Pt": 2.68, "Y–Pt": 3.01, "La–Pt": 3.05}, "neighbours": {"La": "5 Pt (4 at 3.05 and 1 at 3.21 Å), 6 Mg (2 at 3.31 and 4 at 3.44 Å) and 4 Y (2 at 3.85 and 2 at 3.91 Å)", "Y": "5 Pt (1 at 3.01, 2 at 3.04 and 2 at 3.05 Å), 6 Mg (2 at 3.30, 2 at 3.33 and 2 at 3.34 Å) and 2 La at 3.85 and 3.91 Å", "Mg1": "4 Pt (2 at 2.68 and 2 at 2.95 Å), 2 Mg at 3.09 Å, 2 La at 3.31 Å and 4 Y at 3.33 Å", "Mg2": "4 Pt (2 at 2.75, 1 at 2.79 and 1 at 2.95 Å), 2 Mg at 3.09 and 3.16 Å, 4 Y (2 at 3.30 and 2 at 3.34 Å) and 2 La at 3.44 Å", "Pt1": "6 Mg (2 at 2.68 and 4 at 2.75 Å), 2 Y at 3.01 Å and 1 La at 3.21 Å", "Pt2": "3 Mg (1 at 2.79 and 2 at 2.95 Å), 4 Y (2 at 3.04 and 2 at 3.05 Å) and 2 La at 3.05 Å"}, "shortest_distances_of_other_pairs_Å": {"Y–Y": 3.95}, "lowest_mixture_of_other_formulas": [{"formula": "YMgPt", "space_group": "Pnma", "share_of_atoms": 0.667, "formation_energy_eV_per_atom": -1.016, "structure_is_from": "our own calculations"}, {"formula": "LaMgPt", "space_group": "P-62m", "share_of_atoms": 0.333, "formation_energy_eV_per_atom": -0.959, "structure_is_by_analogy": true}], "energy_above_that_mixture_meV_per_atom": 11}, "notes_on_the_results": {"notes": ["The formation energy is relative to double hcp La, hcp Y (ferromagnetic in r²SCAN, unlike the real metal; the moments lower that metal by about 40 meV per Y atom), hcp Mg and fcc Pt.", "No lower state came from starting with parallel or opposed spins."]}, "run_times": {"relaxation_and_ground_state": ["The learned potential PET-MAD, first guess at the structure, which DFT may not use (9 atoms): 14 s on 4 vCPUs (AMD EPYC).", "Our DFT code, r²SCAN single point, 7 runs (9 atoms): from 12 s (168 k-points, light settings) to 36 s (480 k-points) on 4 vCPUs (AMD EPYC), summing to 2.6 min.", "Our DFT code, r²SCAN single point, 5 runs (spin-polarised, light settings): from 12 s (9 atoms, 168 k-points) to 23 s (18 atoms, 90 k-points) on 16 vCPUs (AMD EPYC), summing to 90 s.", "Our DFT code, r²SCAN relaxation (9 atoms, 180 k-points, 5 steps): 13 s on 16 vCPUs (AMD EPYC).", "Our DFT code, r²SCAN single point with band energies (9 atoms, 224 k-points, bands at 205 k-points): 17 s on 16 vCPUs (AMD EPYC).", "Our DFT code, r²SCAN single point with density of states (9 atoms, 96 k-points, 768-point k-mesh for the density of states): 13 s on 16 vCPUs (AMD EPYC).", "Our DFT code, r²SCAN+SOC single point with density of states (9 atoms, 96 k-points, 768-point k-mesh for the density of states): 35 s on 16 vCPUs (AMD EPYC).", "Together these used 56 vCPU-minutes."]}}